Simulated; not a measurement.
{"formula": "Sr2TiO4", "space_group": "P2_1/c", "property": "spin–orbit splittings at the band edges", "method": {"name": "r²SCAN with spin–orbit coupling", "program": "dft", "known_error": "In our tests on 11 semiconductors with no atom heavier than tellurium, r²SCAN's split-off energies were typically 5% under the measured ones (in Carrier and Wei, arXiv:cond-mat/0403409), while its gaps are usually too narrow, and its spin splittings have had only one test against measurement (Sakano et al., arXiv:1205.3005)."}, "notes": ["The bands, and so the gap, were made self-consistent with spin–orbit coupling, with no atom moved.", "The crystal has an inversion, which with time reversal keeps every level twofold, so no band's spins are split.", "Coordinates of k are in the reciprocal axes of the conventional cell.", "The remaining notes are on the crystal's structure and ground state.", "In a wide-gap oxide of Ti, V, Nb, Ta, Mo or W, the gap in r²SCAN is typically 0 to 15% below the measured edge of absorption, by our tests."], "structure": {"cell": {"a": 5.956, "b": 7.296, "c": 11.12, "beta": 116.27}, "sites": [["Sr", "4e", 0.0107, 0.0014, 0.2974], ["Sr", "4e", 0.2877, 0.6541, 0.5668], ["Ti", "4e", 0.3548, 0.2176, 0.5832], ["O", "4e", 0.1425, 0.1651, 0.1366], ["O", "4e", 0.2648, 0.5175, 0.0547], ["O", "4e", 0.2839, 0.1667, 0.9249], ["O", "4e", 0.3147, 0.7443, 0.7991]], "relaxed_in": "r²SCAN", "starting_structure": "a guess, made by putting other elements into another crystal's structure, and relaxing or resizing it with learned potentials"}, "values": {"r²SCAN_gap_without_the_coupling_eV": 4.89, "r²SCAN_gap_with_the_coupling_eV": 4.89, "valence_top_at": "zone-boundary point k = (0.5, 0, 0)", "conduction_bottom_at": "Γ", "valence_spin_splitting_meV": 0, "valence_spin_splitting_coefficient_α_eV_Å": 0, "conduction_spin_splitting_meV": 0, "conduction_spin_splitting_coefficient_α_eV_Å": 0}, "measured": ["Measured on Sr2TiO4 (I4/mmm): band gap 3.52 eV (powder, 295 K, diffuse reflectance).", "Measured on Sr2TiO4 (Ruddlesden-Popper n=1 layered perovskite, tetragonal, I4/mmm): band gap 3.33 eV (powder, UV-Vis diffuse reflectance).", "Measured on Sr2TiO4 (I4/mmm): optical gap 3.46 eV (from a Tauc plot for an indirect gap, at an unstated temperature, by diffuse reflectance, on a powder)."], "ground_state": {"method": "r²SCAN", "program": "dft", "energy_above_hull_meV_per_atom": 34, "magnetic_order": "none"}, "notes_on_the_results": {"notes": ["Without the coupling, neither edge is a threefold level that lies clear of the other bands, so no split-off energy is given.", "The remaining notes are on the crystal's structure and ground state.", "The crystal lies 34 meV per atom above another structure of this formula, a measured one (COD 1517788) in space group I4/mmm."]}, "run_times": {"this_property": ["r²SCAN+SOC single point with band energies (28 atoms, 24 k-points, with a search for the band edges over many further k-points): 27 s on 16 vCPUs (AMD EPYC)."]}}